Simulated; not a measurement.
{"series": "on α-cristobalite SiO₂(101) with 4.9 single silanols per nm²: first GeCl₄ binds at O–H and loses Cl as HCl; then H₂O replaces the grafted group's Cl with OH, releasing HCl (three times); and in this step TiL₄ binds at the grafted group's O–H and loses L as HL", "what_changes": "the ligand L", "about": "These values are gathered from the members' own records, and the series may have further members that aren't given here. A pair of members is compared in the methods that have both. The methods disagree on it if two put it in opposite orders, each by more than any stated margin, and it's otherwise too close to tell if one is within that margin. Signs are counted likewise. A percentage is null where the mean size is within the margin. Agreement between methods doesn't show that they're right.", "quantities": [{"quantity": "the barrier from the lowest earlier minimum on the surface to the saddle, in eV", "methods_and_checks": ["Plane-wave PAW DFT on slabs in VASP 6.6.1, with no zero-point terms. A learned potential proposed the structures, r²SCAN+rVV10 converged them, and any other method is a single point on those. This sort of step missed our check against measurements. Against 4 measured apparent activation energies, of silanes with silica's OH and of water with Al–CH₃, with zero-point terms added, r²SCAN+rVV10 was off by 0.27 eV on average (31% of their mean size), and too low in 2. On the same structures the error was 0.26 eV (30%) in HSE06-D3(BJ), 0.28 eV (33%) in rev-vdW-DF2, 0.48 eV (56%) in RPBE. Of 5 differences over 0.3 eV between those cases, r²SCAN+rVV10 had the right sign in 3, and was off by 0.45 eV (55%) on average. One reference was measured in supercritical CO₂, and one is our slope through two measured rates. No barrier of a metal precursor, or on a nitride, was checked. As a rough test of energies, one molecule's ligand exchanges in r²SCAN+rVV10 released this share of a whole cycle's measured heat, which includes the film's condensation: 72% for Al₂O₃. These checks, and any counts of repeated searches, are from calculations in our DFT code, another code. On our DFT code's structures for 81 cases, VASP's barriers and energies differed from that code's by a mean 0.016 eV in r²SCAN+rVV10 (1.4% of their mean size), by 0.009 eV or less in HSE06-D3(BJ) and RPBE (under 1%), and by 0.031 eV in rev-vdW-DF2 (3%). In the 38 quickest of 64 cases that were repeated whole, r²SCAN+rVV10's values differed by a median 0.013 eV (1%). But three of those searches ended with another path or site, and had values up to fourfold, or 1.5 eV, apart. RPBE has no dispersion term, so can put a state that dispersion binds, as it does a large adsorbed molecule, far too high. The methods' agreement is therefore also counted without it. A value “on a cluster” is a hybrid's on the slab, corrected to the named method on a cluster that is cut from it, and so isn't independent of that hybrid's."], "members": [{"member": "Cl", "r²SCAN+rVV10": 0.78, "CCSD(T) on a cluster": 0.87, "HSE06-D3(BJ)": 0.8, "rev-vdW-DF2": 0.69, "RPBE": 0.57, "ωB97M-V on a cluster": 0.9}, {"member": "OMe (monomer)", "r²SCAN+rVV10": 0.58, "HSE06-D3(BJ)": 0.51, "rev-vdW-DF2": 0.52, "RPBE": 0.39, "ωB97M-V on a cluster": 0.64}], "agreement": {"margin": 0.03, "all methods but CCSD(T) on a cluster and RPBE and ωB97M-V on a cluster": {"on_each_member's_sign": {"agree": 2, "disagree": 0}, "on_each_pair's_order": {"agree": 1, "disagree": 0}}, "all methods": {"on_each_member's_sign": {"agree": 2, "disagree": 0}, "on_each_pair's_order": {"agree": 1, "disagree": 0}}, "HSE06-D3(BJ) against r²SCAN+rVV10": {"on_each_member's_sign": {"agree": 2, "disagree": 0}, "on_each_pair's_order": {"agree": 1, "disagree": 0}, "mean_difference": -0.025, "mean_absolute_difference_as_percent_of_the_mean_size": 6.6, "mean_absolute_difference_in_changes_between_members_as_percent_of_their_mean_size": 45.0}, "rev-vdW-DF2 against r²SCAN+rVV10": {"on_each_member's_sign": {"agree": 2, "disagree": 0}, "on_each_pair's_order": {"agree": 1, "disagree": 0}, "mean_difference": -0.075, "mean_absolute_difference_as_percent_of_the_mean_size": 11.0, "mean_absolute_difference_in_changes_between_members_as_percent_of_their_mean_size": 15.0}, "RPBE against r²SCAN+rVV10": {"on_each_member's_sign": {"agree": 2, "disagree": 0}, "on_each_pair's_order": {"agree": 1, "disagree": 0}, "mean_difference": -0.2, "mean_absolute_difference_as_percent_of_the_mean_size": 29.4, "mean_absolute_difference_in_changes_between_members_as_percent_of_their_mean_size": 10.0}, "ωB97M-V on a cluster against r²SCAN+rVV10": {"on_each_member's_sign": {"agree": 2, "disagree": 0}, "on_each_pair's_order": {"agree": 1, "disagree": 0}, "mean_difference": 0.09, "mean_absolute_difference_as_percent_of_the_mean_size": 13.2, "mean_absolute_difference_in_changes_between_members_as_percent_of_their_mean_size": 30.0}}}, {"quantity": "the largest rise on the whole way from the reactants to the products, any desorption included, in eV", "methods_and_checks": ["Plane-wave PAW DFT on slabs in VASP 6.6.1, with no zero-point terms. A learned potential proposed the structures, r²SCAN+rVV10 converged them, and any other method is a single point on those. This sort of step missed our check against measurements. Against 4 measured apparent activation energies, of silanes with silica's OH and of water with Al–CH₃, with zero-point terms added, r²SCAN+rVV10 was off by 0.27 eV on average (31% of their mean size), and too low in 2. On the same structures the error was 0.26 eV (30%) in HSE06-D3(BJ), 0.28 eV (33%) in rev-vdW-DF2, 0.48 eV (56%) in RPBE. Of 5 differences over 0.3 eV between those cases, r²SCAN+rVV10 had the right sign in 3, and was off by 0.45 eV (55%) on average. One reference was measured in supercritical CO₂, and one is our slope through two measured rates. No barrier of a metal precursor, or on a nitride, was checked. As a rough test of energies, one molecule's ligand exchanges in r²SCAN+rVV10 released this share of a whole cycle's measured heat, which includes the film's condensation: 72% for Al₂O₃. These checks, and any counts of repeated searches, are from calculations in our DFT code, another code. On our DFT code's structures for 81 cases, VASP's barriers and energies differed from that code's by a mean 0.016 eV in r²SCAN+rVV10 (1.4% of their mean size), by 0.009 eV or less in HSE06-D3(BJ) and RPBE (under 1%), and by 0.031 eV in rev-vdW-DF2 (3%). In the 38 quickest of 64 cases that were repeated whole, r²SCAN+rVV10's values differed by a median 0.013 eV (1%). But three of those searches ended with another path or site, and had values up to fourfold, or 1.5 eV, apart. RPBE has no dispersion term, so can put a state that dispersion binds, as it does a large adsorbed molecule, far too high. The methods' agreement is therefore also counted without it. A value “on a cluster” is a hybrid's on the slab, corrected to the named method on a cluster that is cut from it, and so isn't independent of that hybrid's."], "members": [{"member": "Cl", "r²SCAN+rVV10": 0.78, "CCSD(T) on a cluster": 0.87, "HSE06-D3(BJ)": 0.8, "rev-vdW-DF2": 0.69, "RPBE": 0.92, "ωB97M-V on a cluster": 0.9}, {"member": "OMe (monomer)", "r²SCAN+rVV10": 0.85, "HSE06-D3(BJ)": 0.56, "rev-vdW-DF2": 0.69, "RPBE": 0.77, "ωB97M-V on a cluster": 0.67}], "agreement": {"margin": 0.03, "all methods but CCSD(T) on a cluster and RPBE and ωB97M-V on a cluster": {"on_each_member's_sign": {"agree": 2, "disagree": 0}, "on_each_pair's_order": {"agree": 0, "disagree": 1}}, "all methods": {"on_each_member's_sign": {"agree": 2, "disagree": 0}, "on_each_pair's_order": {"agree": 0, "disagree": 1}}, "HSE06-D3(BJ) against r²SCAN+rVV10": {"on_each_member's_sign": {"agree": 2, "disagree": 0}, "on_each_pair's_order": {"agree": 0, "disagree": 1}, "mean_difference": -0.135, "mean_absolute_difference_as_percent_of_the_mean_size": 19.0, "mean_absolute_difference_in_changes_between_members_as_percent_of_their_mean_size": 442.9}, "rev-vdW-DF2 against r²SCAN+rVV10": {"on_each_member's_sign": {"agree": 2, "disagree": 0}, "on_each_pair's_order": {"agree": 0, "disagree": 0, "too_close_to_tell": 1}, "mean_difference": -0.125, "mean_absolute_difference_as_percent_of_the_mean_size": 15.3, "mean_absolute_difference_in_changes_between_members_as_percent_of_their_mean_size": 100.0}, "RPBE against r²SCAN+rVV10": {"on_each_member's_sign": {"agree": 2, "disagree": 0}, "on_each_pair's_order": {"agree": 0, "disagree": 1}, "mean_difference": 0.03, "mean_absolute_difference_as_percent_of_the_mean_size": 13.5, "mean_absolute_difference_in_changes_between_members_as_percent_of_their_mean_size": 314.3}, "ωB97M-V on a cluster against r²SCAN+rVV10": {"on_each_member's_sign": {"agree": 2, "disagree": 0}, "on_each_pair's_order": {"agree": 0, "disagree": 1}, "mean_difference": -0.03, "mean_absolute_difference_as_percent_of_the_mean_size": 18.4, "mean_absolute_difference_in_changes_between_members_as_percent_of_their_mean_size": 428.6}}}, {"quantity": "the saddle's energy from the gas, in eV", "methods_and_checks": ["Plane-wave PAW DFT on slabs in VASP 6.6.1, with no zero-point terms. A learned potential proposed the structures, r²SCAN+rVV10 converged them, and any other method is a single point on those. This sort of step missed our check against measurements. Against 4 measured apparent activation energies, of silanes with silica's OH and of water with Al–CH₃, with zero-point terms added, r²SCAN+rVV10 was off by 0.27 eV on average (31% of their mean size), and too low in 2. On the same structures the error was 0.26 eV (30%) in HSE06-D3(BJ), 0.28 eV (33%) in rev-vdW-DF2, 0.48 eV (56%) in RPBE. Of 5 differences over 0.3 eV between those cases, r²SCAN+rVV10 had the right sign in 3, and was off by 0.45 eV (55%) on average. One reference was measured in supercritical CO₂, and one is our slope through two measured rates. No barrier of a metal precursor, or on a nitride, was checked. As a rough test of energies, one molecule's ligand exchanges in r²SCAN+rVV10 released this share of a whole cycle's measured heat, which includes the film's condensation: 72% for Al₂O₃. These checks, and any counts of repeated searches, are from calculations in our DFT code, another code. On our DFT code's structures for 81 cases, VASP's barriers and energies differed from that code's by a mean 0.016 eV in r²SCAN+rVV10 (1.4% of their mean size), by 0.009 eV or less in HSE06-D3(BJ) and RPBE (under 1%), and by 0.031 eV in rev-vdW-DF2 (3%). In the 38 quickest of 64 cases that were repeated whole, r²SCAN+rVV10's values differed by a median 0.013 eV (1%). But three of those searches ended with another path or site, and had values up to fourfold, or 1.5 eV, apart. RPBE has no dispersion term, so can put a state that dispersion binds, as it does a large adsorbed molecule, far too high. The methods' agreement is therefore also counted without it. A value “on a cluster” is a hybrid's on the slab, corrected to the named method on a cluster that is cut from it, and so isn't independent of that hybrid's."], "members": [{"member": "Cl", "r²SCAN+rVV10": -0.04, "CCSD(T) on a cluster": 0.01, "HSE06-D3(BJ)": -0.06, "rev-vdW-DF2": 0.03, "RPBE": 0.92, "ωB97M-V on a cluster": 0.0}, {"member": "OMe (monomer)", "r²SCAN+rVV10": -1.01, "HSE06-D3(BJ)": -0.85, "rev-vdW-DF2": -0.81, "RPBE": 0.77, "ωB97M-V on a cluster": -0.86}], "agreement": {"margin": 0.03, "all methods but CCSD(T) on a cluster and RPBE and ωB97M-V on a cluster": {"on_each_member's_sign": {"agree": 1, "disagree": 0, "too_close_to_tell": 1}, "on_each_pair's_order": {"agree": 1, "disagree": 0}}, "all methods": {"on_each_member's_sign": {"agree": 0, "disagree": 2}, "on_each_pair's_order": {"agree": 1, "disagree": 0}}, "HSE06-D3(BJ) against r²SCAN+rVV10": {"on_each_member's_sign": {"agree": 2, "disagree": 0}, "on_each_pair's_order": {"agree": 1, "disagree": 0}, "mean_difference": 0.07, "mean_absolute_difference_as_percent_of_the_mean_size": 17.1, "mean_absolute_difference_in_changes_between_members_as_percent_of_their_mean_size": 18.6}, "rev-vdW-DF2 against r²SCAN+rVV10": {"on_each_member's_sign": {"agree": 1, "disagree": 0, "too_close_to_tell": 1}, "on_each_pair's_order": {"agree": 1, "disagree": 0}, "mean_difference": 0.135, "mean_absolute_difference_as_percent_of_the_mean_size": 25.7, "mean_absolute_difference_in_changes_between_members_as_percent_of_their_mean_size": 13.4}, "RPBE against r²SCAN+rVV10": {"on_each_member's_sign": {"agree": 0, "disagree": 2}, "on_each_pair's_order": {"agree": 1, "disagree": 0}, "mean_difference": 1.37, "mean_absolute_difference_as_percent_of_the_mean_size": 261.0, "mean_absolute_difference_in_changes_between_members_as_percent_of_their_mean_size": 84.5}, "ωB97M-V on a cluster against r²SCAN+rVV10": {"on_each_member's_sign": {"agree": 1, "disagree": 0, "too_close_to_tell": 1}, "on_each_pair's_order": {"agree": 1, "disagree": 0}, "mean_difference": 0.095, "mean_absolute_difference_as_percent_of_the_mean_size": 18.1, "mean_absolute_difference_in_changes_between_members_as_percent_of_their_mean_size": 11.3}}}, {"quantity": "the adsorption energy, in eV", "methods_and_checks": ["Plane-wave PAW DFT on slabs in VASP 6.6.1, with no zero-point terms. A learned potential proposed the structures, r²SCAN+rVV10 converged them, and any other method is a single point on those. This sort of step missed our check against measurements. Against 4 measured apparent activation energies, of silanes with silica's OH and of water with Al–CH₃, with zero-point terms added, r²SCAN+rVV10 was off by 0.27 eV on average (31% of their mean size), and too low in 2. On the same structures the error was 0.26 eV (30%) in HSE06-D3(BJ), 0.28 eV (33%) in rev-vdW-DF2, 0.48 eV (56%) in RPBE. Of 5 differences over 0.3 eV between those cases, r²SCAN+rVV10 had the right sign in 3, and was off by 0.45 eV (55%) on average. One reference was measured in supercritical CO₂, and one is our slope through two measured rates. No barrier of a metal precursor, or on a nitride, was checked. As a rough test of energies, one molecule's ligand exchanges in r²SCAN+rVV10 released this share of a whole cycle's measured heat, which includes the film's condensation: 72% for Al₂O₃. These checks, and any counts of repeated searches, are from calculations in our DFT code, another code. On our DFT code's structures for 81 cases, VASP's barriers and energies differed from that code's by a mean 0.016 eV in r²SCAN+rVV10 (1.4% of their mean size), by 0.009 eV or less in HSE06-D3(BJ) and RPBE (under 1%), and by 0.031 eV in rev-vdW-DF2 (3%). In the 38 quickest of 64 cases that were repeated whole, r²SCAN+rVV10's values differed by a median 0.013 eV (1%). But three of those searches ended with another path or site, and had values up to fourfold, or 1.5 eV, apart. RPBE has no dispersion term, so can put a state that dispersion binds, as it does a large adsorbed molecule, far too high. The methods' agreement is therefore also counted without it. A value “on a cluster” is a hybrid's on the slab, corrected to the named method on a cluster that is cut from it, and so isn't independent of that hybrid's."], "members": [{"member": "Cl", "r²SCAN+rVV10": -0.82, "CCSD(T) on a cluster": -0.86, "HSE06-D3(BJ)": -0.86, "rev-vdW-DF2": -0.66, "RPBE": 0.35, "ωB97M-V on a cluster": -0.9}, {"member": "OMe (monomer)", "r²SCAN+rVV10": -1.59, "HSE06-D3(BJ)": -1.36, "rev-vdW-DF2": -1.32, "RPBE": 0.38, "ωB97M-V on a cluster": -1.5}], "agreement": {"margin": 0.03, "all methods but CCSD(T) on a cluster and RPBE and ωB97M-V on a cluster": {"on_each_member's_sign": {"agree": 2, "disagree": 0}, "on_each_pair's_order": {"agree": 1, "disagree": 0}}, "all methods": {"on_each_member's_sign": {"agree": 0, "disagree": 2}, "on_each_pair's_order": {"agree": 0, "disagree": 0, "too_close_to_tell": 1}}, "HSE06-D3(BJ) against r²SCAN+rVV10": {"on_each_member's_sign": {"agree": 2, "disagree": 0}, "on_each_pair's_order": {"agree": 1, "disagree": 0}, "mean_difference": 0.095, "mean_absolute_difference_as_percent_of_the_mean_size": 11.2, "mean_absolute_difference_in_changes_between_members_as_percent_of_their_mean_size": 35.1}, "rev-vdW-DF2 against r²SCAN+rVV10": {"on_each_member's_sign": {"agree": 2, "disagree": 0}, "on_each_pair's_order": {"agree": 1, "disagree": 0}, "mean_difference": 0.215, "mean_absolute_difference_as_percent_of_the_mean_size": 17.8, "mean_absolute_difference_in_changes_between_members_as_percent_of_their_mean_size": 14.3}, "RPBE against r²SCAN+rVV10": {"on_each_member's_sign": {"agree": 0, "disagree": 2}, "on_each_pair's_order": {"agree": 0, "disagree": 0, "too_close_to_tell": 1}, "mean_difference": 1.57, "mean_absolute_difference_as_percent_of_the_mean_size": 130.3, "mean_absolute_difference_in_changes_between_members_as_percent_of_their_mean_size": 103.9}, "ωB97M-V on a cluster against r²SCAN+rVV10": {"on_each_member's_sign": {"agree": 2, "disagree": 0}, "on_each_pair's_order": {"agree": 1, "disagree": 0}, "mean_difference": 0.005, "mean_absolute_difference_as_percent_of_the_mean_size": 7.1, "mean_absolute_difference_in_changes_between_members_as_percent_of_their_mean_size": 22.1}}}, {"quantity": "the reaction energy, in eV", "methods_and_checks": ["Plane-wave PAW DFT on slabs in VASP 6.6.1, with no zero-point terms. A learned potential proposed the structures, r²SCAN+rVV10 converged them, and any other method is a single point on those. This sort of step missed our check against measurements. Against 4 measured apparent activation energies, of silanes with silica's OH and of water with Al–CH₃, with zero-point terms added, r²SCAN+rVV10 was off by 0.27 eV on average (31% of their mean size), and too low in 2. On the same structures the error was 0.26 eV (30%) in HSE06-D3(BJ), 0.28 eV (33%) in rev-vdW-DF2, 0.48 eV (56%) in RPBE. Of 5 differences over 0.3 eV between those cases, r²SCAN+rVV10 had the right sign in 3, and was off by 0.45 eV (55%) on average. One reference was measured in supercritical CO₂, and one is our slope through two measured rates. No barrier of a metal precursor, or on a nitride, was checked. As a rough test of energies, one molecule's ligand exchanges in r²SCAN+rVV10 released this share of a whole cycle's measured heat, which includes the film's condensation: 72% for Al₂O₃. These checks, and any counts of repeated searches, are from calculations in our DFT code, another code. On our DFT code's structures for 81 cases, VASP's barriers and energies differed from that code's by a mean 0.016 eV in r²SCAN+rVV10 (1.4% of their mean size), by 0.009 eV or less in HSE06-D3(BJ) and RPBE (under 1%), and by 0.031 eV in rev-vdW-DF2 (3%). In the 38 quickest of 64 cases that were repeated whole, r²SCAN+rVV10's values differed by a median 0.013 eV (1%). But three of those searches ended with another path or site, and had values up to fourfold, or 1.5 eV, apart. RPBE has no dispersion term, so can put a state that dispersion binds, as it does a large adsorbed molecule, far too high. The methods' agreement is therefore also counted without it. A value “on a cluster” is a hybrid's on the slab, corrected to the named method on a cluster that is cut from it, and so isn't independent of that hybrid's."], "members": [{"member": "Cl", "r²SCAN+rVV10": -0.25, "CCSD(T) on a cluster": -0.42, "HSE06-D3(BJ)": -0.35, "rev-vdW-DF2": -0.19, "RPBE": 0.33, "ωB97M-V on a cluster": -0.41}, {"member": "OMe (monomer)", "r²SCAN+rVV10": -0.83, "HSE06-D3(BJ)": -0.9, "rev-vdW-DF2": -0.74, "RPBE": 0.08}], "agreement": {"margin": 0.03, "all methods but CCSD(T) on a cluster and RPBE and ωB97M-V on a cluster": {"on_each_member's_sign": {"agree": 2, "disagree": 0}, "on_each_pair's_order": {"agree": 1, "disagree": 0}}, "all methods": {"on_each_member's_sign": {"agree": 0, "disagree": 2}, "on_each_pair's_order": {"agree": 1, "disagree": 0}}, "HSE06-D3(BJ) against r²SCAN+rVV10": {"on_each_member's_sign": {"agree": 2, "disagree": 0}, "on_each_pair's_order": {"agree": 1, "disagree": 0}, "mean_difference": -0.085, "mean_absolute_difference_as_percent_of_the_mean_size": 15.7, "mean_absolute_difference_in_changes_between_members_as_percent_of_their_mean_size": 5.2}, "rev-vdW-DF2 against r²SCAN+rVV10": {"on_each_member's_sign": {"agree": 2, "disagree": 0}, "on_each_pair's_order": {"agree": 1, "disagree": 0}, "mean_difference": 0.075, "mean_absolute_difference_as_percent_of_the_mean_size": 13.9, "mean_absolute_difference_in_changes_between_members_as_percent_of_their_mean_size": 5.2}, "RPBE against r²SCAN+rVV10": {"on_each_member's_sign": {"agree": 0, "disagree": 2}, "on_each_pair's_order": {"agree": 1, "disagree": 0}, "mean_difference": 0.745, "mean_absolute_difference_as_percent_of_the_mean_size": 138.0, "mean_absolute_difference_in_changes_between_members_as_percent_of_their_mean_size": 56.9}}}]}